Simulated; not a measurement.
{"series": "Guests in place of Si at the (114)[1-10] symmetric tilt boundary of WSi2 (C11b)", "what_changes": "the guest", "about": "These values are gathered from the members' own records, and the series may have further members that aren't given here. A pair of members is compared in the methods that have both. The methods disagree on it if two put it in opposite orders, each by more than any stated margin, and it's otherwise too close to tell if one is within that margin. Signs are counted likewise. A percentage is null where the mean size is within the margin. Agreement between methods doesn't show that they're right.", "quantities": [{"quantity": "segregation energy, in eV: the guest's lowest form at the boundary less its lowest in the bulk, so negative where it's bound", "methods_and_checks": [{"for": ["B in place of Si", "C in place of Si", "Mg in place of Si", "Al in place of Si", "P in place of Si", "S in place of Si", "Cl in place of Si", "Ti in place of Si", "Ni in place of Si", "Cu in place of Si", "As in place of Si", "Mo in place of Si", "Ru in place of Si", "Sb in place of Si", "Ta in place of Si", "W in place of Si"], "about": "r²SCAN relaxations, from a learned potential's search, with the other methods as single points on those structures, scaled to their own lattices. They're at 0 K, with one guest in a small periodic cell. A guest is kept to its named sort of site, in the bulk too, though it may prefer another. In our tests on 6 cases in conducting compounds, twice the area moved the lowest segregation energy by 0.03 eV on average (3% of the mean size, and at most 0.05 eV), and the change in the work of separation by 0.02 eV on average (2% of the mean size, and at most 0.03 eV). Harder searches on other potentials found a form over 0.05 eV lower, in the bulk or at the boundary, in 1 of 20 random cases, and on the faces in 1 of 20. The wider cells were of NiAl, RuAl and TiN, the searches were in those, ZrN and TaN, and neither had a silicide or an antisite. The perfect crystal's energy, from which a segregation energy counts, is corrected to a cell of 432 sites, by a method's own change there, or else by that of r²SCAN (or RPBE, for RPBE+D4). In MoSi2 and WSi2 a defect's energy can converge slowly with the cell's size. So a weak binding's sign may differ at a lower coverage. Too few measurements could be compared to pass or fail our segregation energies in conducting compounds. Against the only one, a loosely measured free energy in NiAl, r²SCAN bound the guest too strongly, by 438% of the measured size."}, {"for": ["Co in place of Si"], "about": "r²SCAN relaxations, from a learned potential's search, with the other methods as single points on those structures, scaled to their own lattices. They're at 0 K, with one guest in a small periodic cell. A guest is kept to its named sort of site, in the bulk too, though it may prefer another. In our tests on 6 cases in conducting compounds, twice the area moved the lowest segregation energy by 0.03 eV on average (3% of the mean size, and at most 0.05 eV), and the change in the work of separation by 0.02 eV on average (2% of the mean size, and at most 0.03 eV). Harder searches on other potentials found a form over 0.05 eV lower, in the bulk or at the boundary, in 1 of 20 random cases, and on the faces in 1 of 20. The wider cells were of NiAl, RuAl and TiN, the searches were in those, ZrN and TaN, and neither had a silicide or an antisite. The perfect crystal's energy, from which a segregation energy counts, is corrected to a cell of 432 sites, by a method's own change there, or else by that of r²SCAN (or RPBE, for RPBE+D4). In MoSi2 and WSi2 a defect's energy can converge slowly with the cell's size. So a weak binding's sign may differ at a lower coverage. Too few measurements could be compared to pass or fail our segregation energies in conducting compounds. Against the only one, a loosely measured free energy in NiAl, r²SCAN bound the guest too strongly, by 438% of the measured size."}], "members": [{"member": "B in place of Si", "r²SCAN": -1.19, "PBEsol": -1.13, "RPBE": -1.12}, {"member": "C in place of Si", "r²SCAN": -2.51, "PBEsol": -2.37, "RPBE": -2.38}, {"member": "Mg in place of Si", "r²SCAN": -0.31, "PBEsol": -0.32, "RPBE": -0.29}, {"member": "Al in place of Si", "r²SCAN": 0.05, "PBEsol": 0.06, "RPBE": 0.07}, {"member": "P in place of Si", "r²SCAN": -0.6, "PBEsol": -0.54, "RPBE": -0.55}, {"member": "S in place of Si", "r²SCAN": -1.49, "PBEsol": -1.31, "RPBE": -1.39}, {"member": "Cl in place of Si", "r²SCAN": -2.13, "PBEsol": -1.77, "RPBE": -1.79}, {"member": "Ti in place of Si", "r²SCAN": -1.45, "PBEsol": -1.43, "RPBE": -1.35}, {"member": "Co in place of Si", "note": "In the perfect crystal's larger cell, r²SCAN's final single point has forces of up to 0.88 eV/Å, so that form may lie somewhat lower.", "r²SCAN": -2.27, "PBEsol": -2.68, "RPBE": -2.37}, {"member": "Ni in place of Si", "r²SCAN": -1.98, "PBEsol": -1.82, "RPBE": -1.67}, {"member": "Cu in place of Si", "r²SCAN": -0.94, "PBEsol": -0.87, "RPBE": -0.75}, {"member": "As in place of Si", "r²SCAN": -0.63, "PBEsol": -0.58, "RPBE": -0.59}, {"member": "Mo in place of Si", "r²SCAN": -3.2, "PBEsol": -3.15, "RPBE": -3.01}, {"member": "Ru in place of Si", "r²SCAN": -3.67, "PBEsol": -3.38, "RPBE": -3.22}, {"member": "Sb in place of Si", "r²SCAN": -0.97, "PBEsol": -0.91, "RPBE": -0.9}, {"member": "Ta in place of Si", "r²SCAN": -2.12, "PBEsol": -2.05, "RPBE": -1.96}, {"member": "W in place of Si", "r²SCAN": -3.08, "PBEsol": -2.94, "RPBE": -2.83}], "agreement": {"margin": 0.05, "PBEsol against r²SCAN": {"on_each_member's_sign": {"agree": 16, "disagree": 0, "too_close_to_tell": 1}, "on_each_pair's_order": {"agree": 130, "disagree": 1, "too_close_to_tell": 5}, "mean_difference": 0.0765, "mean_absolute_difference_as_percent_of_the_mean_size": 7.5, "mean_absolute_difference_in_changes_between_members_as_percent_of_their_mean_size": 12.5}, "RPBE against r²SCAN": {"on_each_member's_sign": {"agree": 16, "disagree": 0, "too_close_to_tell": 1}, "on_each_pair's_order": {"agree": 131, "disagree": 0, "too_close_to_tell": 5}, "mean_difference": 0.141, "mean_absolute_difference_as_percent_of_the_mean_size": 9.1, "mean_absolute_difference_in_changes_between_members_as_percent_of_their_mean_size": 12.4}}}, {"quantity": "change in the ideal work of separation, in eV for each guest, when the boundary is parted into two free faces, with the guest in its lowest form on or just under either face", "methods_and_checks": [{"for": ["B in place of Si", "C in place of Si", "Mg in place of Si", "Al in place of Si", "P in place of Si", "S in place of Si", "Cl in place of Si", "Ti in place of Si", "Ni in place of Si", "Cu in place of Si", "As in place of Si", "Mo in place of Si", "Ru in place of Si", "Sb in place of Si", "Ta in place of Si", "W in place of Si"], "about": "r²SCAN relaxations, from a learned potential's search, with the other methods as single points on those structures, scaled to their own lattices. They're at 0 K, with one guest in a small periodic cell. A guest is kept to its named sort of site, in the bulk too, though it may prefer another. In our tests on 6 cases in conducting compounds, twice the area moved the lowest segregation energy by 0.03 eV on average (3% of the mean size, and at most 0.05 eV), and the change in the work of separation by 0.02 eV on average (2% of the mean size, and at most 0.03 eV). Harder searches on other potentials found a form over 0.05 eV lower, in the bulk or at the boundary, in 1 of 20 random cases, and on the faces in 1 of 20. The wider cells were of NiAl, RuAl and TiN, the searches were in those, ZrN and TaN, and neither had a silicide or an antisite. Too few measurements could be compared to pass or fail our changes to cohesion in conducting compounds. r²SCAN had the right sign for 0 of 2 guests that mechanical tests find to strengthen NiAl's boundaries, or for 2 of 2 with the guest left where the cut finds it. No other compound was checked."}, {"for": ["Co in place of Si"], "about": "r²SCAN relaxations, from a learned potential's search, with the other methods as single points on those structures, scaled to their own lattices. They're at 0 K, with one guest in a small periodic cell. A guest is kept to its named sort of site, in the bulk too, though it may prefer another. In our tests on 6 cases in conducting compounds, twice the area moved the lowest segregation energy by 0.03 eV on average (3% of the mean size, and at most 0.05 eV), and the change in the work of separation by 0.02 eV on average (2% of the mean size, and at most 0.03 eV). Harder searches on other potentials found a form over 0.05 eV lower, in the bulk or at the boundary, in 1 of 20 random cases, and on the faces in 1 of 20. The wider cells were of NiAl, RuAl and TiN, the searches were in those, ZrN and TaN, and neither had a silicide or an antisite. Too few measurements could be compared to pass or fail our changes to cohesion in conducting compounds. r²SCAN had the right sign for 0 of 2 guests that mechanical tests find to strengthen NiAl's boundaries, or for 2 of 2 with the guest left where the cut finds it. No other compound was checked."}], "members": [{"member": "B in place of Si", "r²SCAN": 0.16, "PBEsol": 0.29, "RPBE": 0.22}, {"member": "C in place of Si", "r²SCAN": -0.61, "PBEsol": -0.62, "RPBE": -0.51}, {"member": "Mg in place of Si"}, {"member": "Al in place of Si", "r²SCAN": 0.15, "PBEsol": 0.04, "RPBE": 0.15}, {"member": "P in place of Si", "PBEsol": -0.76, "RPBE": -0.81}, {"member": "S in place of Si", "r²SCAN": -1.76, "PBEsol": -1.72, "RPBE": -1.71}, {"member": "Cl in place of Si", "r²SCAN": -3.85, "PBEsol": -3.54, "RPBE": -3.84}, {"member": "Ti in place of Si", "r²SCAN": -0.34, "PBEsol": -0.27, "RPBE": -0.22}, {"member": "Co in place of Si", "note": "In the perfect crystal's larger cell, r²SCAN's final single point has forces of up to 0.88 eV/Å, so that form may lie somewhat lower. ", "r²SCAN": 1.64, "PBEsol": 1.66, "RPBE": 1.56}, {"member": "Ni in place of Si", "r²SCAN": 1.38, "PBEsol": 1.33, "RPBE": 1.27}, {"member": "Cu in place of Si", "r²SCAN": 0.77, "PBEsol": 0.7, "RPBE": 0.61}, {"member": "As in place of Si", "r²SCAN": -1.38, "PBEsol": -1.31, "RPBE": -1.36}, {"member": "Mo in place of Si", "r²SCAN": 0.2, "PBEsol": 0.17, "RPBE": 0.25}, {"member": "Ru in place of Si", "r²SCAN": 1.11, "PBEsol": 1.08, "RPBE": 1.06}, {"member": "Sb in place of Si", "r²SCAN": -2.52, "PBEsol": -2.58, "RPBE": -2.43}, {"member": "Ta in place of Si", "r²SCAN": -0.36, "PBEsol": -0.24, "RPBE": -0.17}, {"member": "W in place of Si", "r²SCAN": 0.18, "PBEsol": 0.13, "RPBE": 0.21}]}]}